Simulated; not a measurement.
{"material": "amorphous SiO₂/largely crystalline HfO₂ with an oxide layer of 50% Eu and 50% Nb", "family": "dipole layers between amorphous silica and largely crystalline hafnia", "design": {"dopant": "Eu", "codopant": "Nb", "share": 50}, "added_cations_1e14_per_cm2": {"Eu": 3.63, "Nb": 3.63}, "method": "Learned potentials made this structure. NEP89 quenched the two films, and PET-MAD relaxed them, and then, with every mass set to 25 u, melted the middle of the stack at 5000 K, held it at 3200 K for 4.5 ps, cooled it to 1400 K in 9 ps and then to 100 K, and relaxed it. r²SCAN in VASP at 420 eV (PAW, Γ point, dipole correction) then relaxed it for up to 12 steps, towards 0.12 eV/Å. Atoms tagged 0 stayed where the potentials put them, and those tagged 2 moved as one body. A threshold shift is the vacuum step of a blank, which is the same stack with a layer of HfO₂, less this stack's. The learned potential is poor for open 4f shells, so it melted Y in place of Eu, and only the DFT relaxation tells the two apart. There Eu is trivalent, with its 4f electrons held in the core, so their levels are left out of the gap. Our DFT code has no PAW file of Eu, Gd or Yb with 4f in the core, so VASP calculated these cells. The undoped ones are our DFT code's.", "check_against_measurements": "This method missed its check: for six elements, differences between mean shifts were 0.32 V off, where 0.25 was allowed and predicting no change gives 0.44. That supports a large change's direction, and not its size. The other quantities are unchecked. No measured shift was compared for Eu. No measured shift was compared for Nb.", "limits": "There is no silicon channel, gate metal or fixed charge, and the layer was put at the interface by hand. The potentials have no explicit long-range electrostatics. PET-MAD's energies favour large dipoles more than r²SCAN's do, so it probably exaggerates differences between layers. The slab's free faces can set its gap. The melt's height is fixed by an assumed volume for each oxide, which the added thickness mostly repeats.", "note": "This is one small glass. Its step scatters from glass to glass by 0.6 to 1.2 V, depending on the layer, so only the mean of many is a prediction. A state's shares are of its weight inside VASP's PAW spheres, and another division would give other shares.", "zero_of_the_shifts": "The blank only adds HfO₂ to HfO₂, which should shift nothing, yet its vacuum step lies 0.26 ± 0.05 V from that of the stack with no layer, for an unknown cause. So the zero of these shifts is unsure by about that much, and those from the blank were mostly more negative than the measured ones. This layer's mean shift is negative from the blank and positive from the stack with no layer, so the calculation doesn't show which way it moves a threshold.", "threshold_shift_of_all_cells_V": {"mean": -0.213, "standard_error": 0.067, "cells": 127, "mean_from_the_stack_with_no_layer": 0.052}, "r2SCAN": {"vacuum_step_hafnia_less_silica_eV": -0.335, "slab_gap_eV": 2.714, "highest_filled_state_shares": {"Si": 0.0, "O": 0.95, "Hf": 0.05, "Nb": 0.0, "Eu": 0.0}, "lowest_empty_state_shares": {"Si": 0.01, "O": 0.17, "Hf": 0.04, "Nb": 0.76, "Eu": 0.02}, "threshold_shift_V": -1.498, "largest_force_left_eV_per_angstrom": 0.119, "dopants": {"Eu": {"effective_coordination_number": 5.95, "oxygen_bond_angstrom": 2.346, "share_of_its_oxygens_on_Si": 0.27, "share_of_its_oxygens_on_Hf": 0.68}, "Nb": {"effective_coordination_number": 4.77, "oxygen_bond_angstrom": 1.931, "share_of_its_oxygens_on_Si": 0.5, "share_of_its_oxygens_on_Hf": 0.35}}, "Si_O_Si_bridges": 40, "oxygens_on_one_Si": 16, "O_O_bonds": 0}, "structure_from_the_learned_potentials": {"cell_angstrom": [10.5, 10.5, 30.0], "elements": "Si O O O O Si O Si O O O O O O O O Si O O O O Si Si O Si Si Si Si O O O O O O O O O Si O O O Si Si O O O Si O Si Si Si Si O O Si O O O O O O O Si Si O O Si Si O Si O O Hf O O O Hf O O Hf O Hf Hf Hf O O O Hf Hf Hf O O O O O O O O O O O Hf O Hf Hf O O O Hf Hf O Hf O Hf O O O O O Hf Hf O O O O O Hf O O O O Hf Hf O Hf O O O O O O O Hf Hf O Nb Nb Nb O O O O O O O O O O Eu O O Eu Eu O Eu O Nb O", "tags": "111110011001101000000000011101110111111111001001100110110110101100000001212111111121211212121212122122221121111111212222212221112212211122221222111111111111111111111111", "positions_angstrom": [[2.685, 0.175, 11.337], [6.03, 3.771, 11.745], [10.394, 9.712, 12.421], [2.909, 6.77, 12.023], [4.082, 0.201, 10.522], [8.188, 0.898, 7.01], [1.486, 5.811, 5.361], [4.202, 1.492, 14.922], [0.521, 5.827, 12.428], [5.612, 6.841, 7.357], [10.018, 4.666, 8.62], [8.268, 3.31, 10.254], [10.484, 1.381, 13.659], [2.063, 1.444, 7.981], [8.904, 9.154, 10.372], [3.98, 1.221, 6.032], [5.26, 0.381, 6.603], [0.76, 6.857, 7.676], [5.217, 0.581, 8.203], [10.128, 4.132, 6.114], [8.543, 2.496, 7.336], [6.962, 6.324, 8.156], [1.515, 7.2, 6.27], [6.756, 0.891, 6.198], [4.861, 9.972, 9.312], [1.48, 6.501, 11.301], [9.508, 2.342, 10.701], [9.454, 0.425, 12.888], [9.312, 0.175, 6.035], [2.267, 1.53, 12.112], [5.491, 8.116, 13.232], [1.666, 3.223, 14.01], [3.102, 7.544, 6.484], [0.61, 7.798, 10.873], [4.527, 2.64, 13.782], [2.86, 9.522, 12.462], [6.261, 9.407, 9.936], [1.046, 2.314, 12.845], [1.582, 10.405, 10.185], [10.294, 1.662, 9.442], [6.732, 5.441, 9.605], [5.896, 3.443, 13.353], [1.259, 4.335, 6.074], [4.125, 8.691, 8.618], [1.631, 5.63, 9.953], [7.865, 5.227, 7.29], [2.407, 1.551, 6.35], [8.871, 7.659, 12.504], [0.843, 4.19, 15.048], [0.943, 5.465, 8.497], [9.067, 4.085, 7.369], [7.728, 9.168, 9.294], [7.138, 2.504, 13.893], [0.387, 9.993, 7.9], [9.813, 8.517, 11.509], [8.273, 10.37, 13.871], [1.448, 0.438, 5.654], [8.804, 1.198, 11.626], [7.687, 4.452, 16.361], [7.754, 7.709, 8.589], [0.153, 3.036, 11.657], [8.077, 10.421, 8.355], [7.237, 4.453, 10.831], [6.351, 5.239, 15.785], [0.643, 8.482, 5.717], [5.111, 9.277, 6.278], [0.287, 9.986, 6.277], [4.492, 8.036, 7.162], [2.027, 2.975, 5.617], [0.948, 0.635, 8.901], [1.867, 4.512, 7.577], [2.998, 0.368, 14.943], [8.408, 9.764, 23.101], [6.492, 1.913, 16.842], [4.527, 9.757, 24.587], [3.269, 2.817, 20.994], [1.265, 2.704, 18.022], [2.614, 1.192, 18.68], [4.337, 9.94, 17.379], [2.774, 4.649, 20.178], [1.058, 1.166, 16.698], [4.333, 7.904, 20.364], [0.573, 1.003, 24.198], [9.365, 0.836, 20.385], [7.293, 1.015, 22.818], [8.449, 6.09, 20.93], [6.729, 3.475, 18.772], [5.825, 1.01, 24.211], [0.897, 7.839, 19.041], [3.165, 6.248, 23.107], [3.414, 9.654, 20.915], [1.718, 9.75, 24.625], [5.993, 6.836, 20.749], [4.527, 6.252, 24.588], [3.302, 6.334, 21.078], [1.72, 6.248, 24.625], [4.748, 4.592, 19.572], [6.973, 6.264, 24.639], [1.722, 2.749, 24.624], [0.833, 6.109, 20.183], [4.577, 4.508, 22.623], [0.576, 8.001, 24.202], [4.574, 1.005, 22.626], [0.574, 4.5, 24.201], [4.864, 3.262, 17.901], [8.901, 1.616, 16.136], [4.53, 2.76, 24.58], [1.049, 3.474, 19.973], [8.301, 2.886, 17.696], [7.718, 7.952, 20.059], [3.875, 2.146, 16.399], [3.774, 1.036, 20.342], [5.236, 1.398, 19.135], [9.975, 4.599, 20.507], [9.82, 1.015, 22.614], [0.184, 10.054, 19.556], [9.825, 8.009, 22.618], [4.578, 8.0, 22.629], [9.778, 9.764, 24.572], [5.824, 4.51, 24.213], [8.411, 6.264, 23.107], [2.989, 7.534, 18.836], [7.296, 8.012, 22.821], [6.973, 2.761, 24.633], [6.97, 9.762, 24.63], [8.325, 9.704, 20.987], [6.714, 5.111, 19.978], [6.037, 8.982, 19.372], [2.047, 1.0, 22.81], [9.779, 6.258, 24.58], [2.803, 4.159, 18.136], [8.409, 2.765, 23.102], [3.163, 9.751, 23.108], [9.972, 1.954, 18.606], [6.217, 10.45, 17.967], [7.424, 9.814, 16.333], [9.822, 4.512, 22.617], [2.051, 7.999, 22.817], [7.295, 4.517, 22.822], [2.047, 4.5, 22.812], [8.007, 0.65, 18.766], [9.781, 2.76, 24.574], [5.826, 8.008, 24.216], [3.163, 2.752, 23.103], [9.87, 4.333, 14.301], [3.68, 8.03, 13.286], [2.636, 0.052, 16.842], [9.353, 5.807, 13.274], [9.141, 4.542, 18.678], [0.408, 3.734, 16.542], [1.721, 5.502, 15.156], [6.623, 6.819, 15.869], [7.206, 6.398, 18.609], [1.432, 9.185, 17.263], [5.53, 0.535, 14.841], [8.091, 5.203, 12.011], [6.053, 4.82, 14.214], [3.281, 7.772, 15.026], [2.768, 6.359, 16.736], [9.004, 6.805, 14.86], [8.776, 2.822, 20.947], [9.859, 10.414, 17.451], [8.952, 6.249, 17.181], [9.234, 8.068, 18.64], [7.327, 8.286, 14.456], [0.682, 6.668, 17.504], [7.353, 1.12, 15.183], [5.011, 4.844, 16.639]]}, "structure_after_r2SCAN": {"cell_angstrom": [10.5, 10.5, 30.0], "elements": "Si O O O O Si O Si O O O O O O O O Si O O O O Si Si O Si Si Si Si O O O O O O O O O Si O O O Si Si O O O Si O Si Si Si Si O O Si O O O O O O O Si Si O O Si Si O Si O O Hf O O O Hf O O Hf O Hf Hf Hf O O O Hf Hf Hf O O O O O O O O O O O Hf O Hf Hf O O O Hf Hf O Hf O Hf O O O O O Hf Hf O O O O O Hf O O O O Hf Hf O Hf O O O O O O O Hf Hf O Nb Nb Nb O O O O O O O O O O Eu O O Eu Eu O Eu O Nb O", "tags": "111110011001101000000000011101110111111111001001100110110110101100000001212111111121211212121212122122221121111111212222212221112212211122221222111111111111111111111111", "positions_angstrom": [[2.687, 0.219, 11.323], [5.981, 3.798, 11.644], [10.415, 9.758, 12.387], [2.9, 6.762, 12.002], [4.088, 0.202, 10.516], [8.188, 0.898, 7.01], [1.486, 5.811, 5.361], [4.22, 1.576, 14.836], [0.479, 5.829, 12.342], [5.612, 6.841, 7.357], [10.018, 4.666, 8.62], [8.261, 3.342, 10.198], [10.556, 1.465, 13.579], [2.063, 1.444, 7.981], [8.953, 9.2, 10.311], [3.98, 1.221, 6.032], [5.26, 0.381, 6.603], [0.76, 6.857, 7.676], [5.217, 0.581, 8.203], [10.128, 4.132, 6.114], [8.543, 2.496, 7.336], [6.962, 6.324, 8.156], [1.515, 7.2, 6.27], [6.756, 0.891, 6.198], [4.861, 9.972, 9.312], [1.479, 6.512, 11.275], [9.51, 2.383, 10.641], [9.506, 0.497, 12.852], [9.312, 0.175, 6.035], [2.303, 1.618, 12.024], [5.508, 8.173, 13.002], [1.705, 3.369, 13.878], [3.102, 7.544, 6.484], [0.656, 7.838, 10.835], [4.52, 2.714, 13.685], [2.808, 9.57, 12.449], [6.267, 9.409, 9.931], [1.087, 2.417, 12.752], [1.58, 10.42, 10.182], [10.288, 1.677, 9.391], [6.701, 5.456, 9.57], [5.877, 3.516, 13.256], [1.259, 4.335, 6.074], [4.125, 8.691, 8.618], [1.649, 5.638, 9.93], [7.865, 5.227, 7.29], [2.407, 1.551, 6.35], [8.878, 7.71, 12.398], [0.903, 4.34, 14.932], [0.943, 5.465, 8.497], [9.067, 4.085, 7.369], [7.734, 9.17, 9.29], [7.15, 2.61, 13.764], [0.387, 9.993, 7.9], [9.859, 8.568, 11.453], [8.35, 10.481, 13.867], [1.448, 0.438, 5.654], [8.832, 1.242, 11.584], [7.651, 4.532, 16.272], [7.754, 7.709, 8.589], [0.167, 3.098, 11.561], [8.077, 10.421, 8.355], [7.211, 4.467, 10.777], [6.327, 5.31, 15.687], [0.643, 8.482, 5.717], [5.111, 9.277, 6.278], [0.287, 9.986, 6.277], [4.492, 8.036, 7.162], [2.027, 2.975, 5.617], [0.948, 0.635, 8.901], [1.867, 4.512, 7.577], [2.998, 0.479, 14.826], [8.406, 9.93, 22.948], [6.471, 2.031, 16.769], [4.525, 9.923, 24.434], [3.277, 2.971, 20.865], [1.268, 2.826, 17.945], [2.618, 1.349, 18.588], [4.363, 10.096, 17.309], [2.77, 4.801, 20.092], [1.062, 1.301, 16.606], [4.352, 8.061, 20.263], [0.571, 1.169, 24.045], [9.376, 0.993, 20.284], [7.291, 1.181, 22.665], [8.459, 6.239, 20.804], [6.694, 3.636, 18.692], [5.822, 1.176, 24.059], [0.918, 7.968, 18.939], [3.163, 6.414, 22.954], [3.423, 9.804, 20.791], [1.716, 9.916, 24.473], [6.0, 6.987, 20.666], [4.525, 6.418, 24.436], [3.309, 6.502, 20.944], [1.717, 6.414, 24.473], [4.726, 4.789, 19.447], [6.97, 6.43, 24.487], [1.72, 2.915, 24.472], [0.848, 6.248, 20.078], [4.575, 4.674, 22.471], [0.573, 8.167, 24.05], [4.571, 1.171, 22.473], [0.572, 4.667, 24.049], [4.836, 3.376, 17.844], [8.923, 1.815, 16.075], [4.528, 2.926, 24.428], [1.046, 3.634, 19.875], [8.273, 2.987, 17.678], [7.728, 8.079, 19.973], [3.892, 2.244, 16.303], [3.755, 1.181, 20.248], [5.22, 1.547, 19.057], [9.974, 4.751, 20.382], [9.818, 1.181, 22.461], [0.193, 10.204, 19.488], [9.822, 8.175, 22.466], [4.575, 8.166, 22.476], [9.775, 9.93, 24.419], [5.822, 4.676, 24.061], [8.408, 6.43, 22.954], [2.991, 7.715, 18.747], [7.293, 8.178, 22.668], [6.971, 2.928, 24.481], [6.968, 9.928, 24.478], [8.325, 9.865, 20.85], [6.666, 5.257, 19.908], [6.063, 9.122, 19.284], [2.044, 1.166, 22.657], [9.776, 6.424, 24.427], [2.823, 4.248, 18.064], [8.406, 2.931, 22.95], [3.161, 9.917, 22.956], [9.984, 2.078, 18.526], [6.215, 10.603, 17.921], [7.443, 9.96, 16.309], [9.82, 4.678, 22.465], [2.049, 8.165, 22.664], [7.293, 4.683, 22.67], [2.045, 4.666, 22.659], [7.976, 0.879, 18.686], [9.779, 2.926, 24.421], [5.824, 8.174, 24.063], [3.161, 2.918, 22.951], [9.887, 4.423, 14.271], [3.697, 8.067, 13.21], [2.63, 0.166, 16.746], [9.298, 5.88, 13.222], [9.175, 4.632, 18.549], [0.553, 3.881, 16.441], [1.738, 5.685, 14.997], [6.54, 6.898, 15.777], [7.208, 6.529, 18.543], [1.41, 9.286, 17.166], [5.542, 0.603, 14.74], [8.032, 5.234, 11.956], [6.024, 4.899, 14.109], [3.434, 7.894, 15.002], [2.861, 6.422, 16.681], [8.959, 6.943, 14.788], [8.764, 2.997, 20.816], [9.825, 10.499, 17.348], [8.965, 6.372, 17.081], [9.249, 8.217, 18.559], [7.239, 8.432, 14.402], [0.722, 6.781, 17.428], [7.365, 1.276, 15.129], [4.991, 4.897, 16.534]]}, "run_times": ["melt and quench of 2 cells with the learned potential PET-MAD, 64 runs (168 atoms): 2,501 to 6,194 s each on 4 vCPUs (AMD EPYC, Intel Xeon).", "r²SCAN relaxation in VASP, 128 runs (168 atoms): 1,434 to 18,487 s each on 16 vCPUs (AMD EPYC, Intel Xeon).", "HSE06 single point in VASP, 4 runs (168 atoms): 1,682 to 2,807 s each on 16 vCPUs (AMD EPYC, Intel Xeon)."]}